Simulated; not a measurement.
{"formula": "EuPd2Sb2", "space_group": "P4/nmm", "property": "electric field gradients and quadrupole couplings", "method": {"name": "r²SCAN", "program": "our DFT code", "known_error": "In our tests on 74 crystals, none a known magnet or with a U, 83 quadrupole couplings lay typically 10% from the measured ones, but small ones can be far off, and in four salts with nearly degenerate d orbitals Fe's Mössbauer splittings were mostly 1.6 to 3 times too large."}, "notes": ["The gradients are for atoms at rest. Vzz is the tensor's principal value of largest size. A coupling is the size of eQVzz/h, for the isotope's tabulated quadrupole moment Q (Stone, IAEA, INDC(NDS)-0833, 2021). A site's number counts its element's sites in the structure's order.", "Spin–orbit coupling is left out, which can move the gradients at and beside Eu and Sb. In our tests it moved some heavy elements' by next to nothing, and Bi's in Bi₂Se₃ by over half.", "We haven't compared a gradient at Eu with measurement, so the known error doesn't cover it.", "The gradients are those of the magnetic state, whose order, uneven filling of the orbitals or slight distortion can give a site a gradient or an asymmetry that the structure's symmetry forbids. Where it makes a site's atoms differ, the largest is given. An NQR line leaves out the hyperfine field of that order, which would split it.", "The remaining notes are on the crystal's structure and ground state.", "r²SCAN can make the volume of a compound of divalent Eu 5% too small.", "r²SCAN puts europium's filled 4f states too high, which often closes a gap.", "r²SCAN can choose the wrong magnetic order in a metal."], "caution": "Some of these results are doubtful; see the notes after them.", "values": {"sites": {"Eu": {"Vzz_1e21_V_per_m2": 2.48, "asymmetry": 0.09, "isotope": "151Eu", "quadrupole_coupling_size_MHz": 54.2, "highest_NQR_line_MHz": 16.2}, "Pd1": {"Vzz_1e21_V_per_m2": null}, "Pd2": {"Vzz_1e21_V_per_m2": -1.62, "asymmetry": 0.03, "isotope": "105Pd", "quadrupole_coupling_size_MHz": 25.8, "highest_NQR_line_MHz": 7.74}, "Sb1": {"Vzz_1e21_V_per_m2": -18.8, "asymmetry": 0.0, "Vzz_axis": "along c", "isotope": "121Sb", "quadrupole_coupling_size_MHz": 247, "highest_NQR_line_MHz": 74.1}, "Sb2": {"Vzz_1e21_V_per_m2": 2.47, "asymmetry": 0.04, "Vzz_axis": "along c (towards a neighbouring Pd)", "isotope": "121Sb", "quadrupole_coupling_size_MHz": 32.5, "highest_NQR_line_MHz": 9.75}}}, "structure": {"origin_choice": 2, "cell": {"a": 4.627, "c": 10.717}, "sites": [["Eu", "2c", 0.25, 0.25, 0.2408], ["Pd", "2a", 0.75, 0.25, 0], ["Pd", "2c", 0.25, 0.25, 0.6288], ["Sb", "2b", 0.75, 0.25, 0.5], ["Sb", "2c", 0.25, 0.25, 0.872]], "relaxed_in": "r²SCAN", "starting_structure": "a calculated one from the Materials Project"}, "ground_state": {"method": "r²SCAN", "program": "our DFT code", "energy_above_hull_meV_per_atom": 0, "magnetic_order": "antiferromagnetic"}, "notes_on_the_results": {"notes": ["In 10²¹ V/m², Vzz comes out as +0.03 (asymmetry 1.00) at Pd1. That isn't given as a value, since it changes much with the k-points.", "At Sb2, a coarser mesh of k-points changes the gradient by 5%.", "By Löwdin's projections, Sb1's p orbital along the axis of Vzz holds 1.27 electrons, and the two across it 1.05 each on average; Sb2's p orbital along the axis of Vzz holds 1.15 electrons, and the two across it 1.20 each on average. These counts move charge from anions to cations, so they compare only between sites with like neighbours, and to about 0.03 electron. In our tests such counts followed large changes of a gradient, but not always those of about 10%.", "The gradient at Pd2 is what is left of large parts that cancel. In our repeats of gradients over 0.3 × 10²¹ V/m² that passed our other checks, our DFT code's and VASP's sizes differed by over a quarter at 3 of 36 sites of Pd and 12 of 55 of Pt.", "At Eu and Pd2, a coarser mesh of k-points may change the gradient by up to a quarter, or by 0.04 × 10²¹ V/m² where it is small.", "Where the asymmetry is near 1, Vzz's sign and axis say little.", "The remaining notes are on the crystal's structure and ground state.", "Learned potentials relaxed some other structures of this formula and put them higher, and DFT didn't calculate them, so one may still be lower.", "Spin–orbit coupling takes the ground state's density of states at the Fermi level from 0.54 to 0.77 per eV per atom. So large a change may come from a sharp peak, and is then unreliable."]}, "run_times": {"this_property": ["Our DFT code, r²SCAN single point with electric field gradients, 2 runs (20 atoms, spin-polarised): 44 s (192 k-points) and 62 s (392 k-points) on 16 vCPUs (AMD EPYC).", "Our DFT code, r²SCAN single point (20 atoms, 192 k-points, spin-polarised): 74 s on 16 vCPUs (AMD EPYC).", "Together these used 48 vCPU-minutes."]}}